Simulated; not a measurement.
{"material": "amorphous Al₃₅Si₂₇Hf₂₃Zr₁₅ oxide", "family": "amorphous high-κ oxides", "design": {"base": "Al", "second": "Si", "second_percent": 27, "third": "Hf", "third_percent": 23, "fourth": "Zr", "fourth_percent": 15, "nitrogen": 0}, "nominal_atomic_percent": {"Al": 12.39, "Hf": 8.14, "O": 64.6, "Si": 9.56, "Zr": 5.31}, "method": "One cell of this glass, which learned potentials quenched from the melt and DFT then relaxed. One cell's values scatter about the glass's. Springs kept the hot anions from pairing. So fast a quench leaves more disorder than a real glass has, and the composition may really crystallise or unmix. VASP then calculated the cells in r²SCAN+rVV10 at one k-point, without spin. A cell counts as relaxed if no force is over 0.15 eV/Å. A learned potential proposes how the ions follow a strain or a field, and directions in which it slides are pinned. That can leave one cell's modulus a fifth too high. The moduli are Voigt's averages, an upper bound. Neighbours are counted within 1.32 times the cation's usual distance to its three nearest anions, and their means are over the cations. The mean bond length averages each kind of bond's median. The formation energy is from the elements' crystals and molecules, whose runs had their own cutoff and k-meshes, with no correction. The electrons' responses are plain r²SCAN's. The spectrum is of independent electrons on a finer mesh, with the empty bands raised by HSE06's shift. Tauc's line is fitted where α is 30,000 to 200,000 per cm, and no gap is given where it ends well below the cells' lowest transitions. The index is at 633 nm, from ε∞ in a finite field, with that spectrum's dispersion.", "check_against_measurements": {"summary": "Against measurements on dense films and bulk glasses of oxides and oxynitrides, this method's mean error, and its root-mean-square error in a change, were: density 1% low and 5% (45 cases); Young's modulus 18% low and 21% (29 cases); index 1% high and 3% (34 cases); dielectric constant κ 3% low and 37% (76 cases); Tauc gap 13% low and 23% (31 cases, and 1 with no value). Over amorphous materials of all sorts, they were 1% high and 2% for 50 bond lengths, and 1% high and 13% for 53 coordination numbers. No formation energy or thermal conductivity was compared.", "properties": {"density": {"bar": "met", "least_change_taken_as_resolved": "12%"}, "Young's modulus": {"bar": "missed, with an error in a change of 21% (23% among films), against a bar of 11% and 64% for predicting no change", "least_change_taken_as_resolved": "26%"}, "refractive index": {"bar": "missed, with an error in a change of 4.1% among films, against a bar of 3.5% and 19% for predicting no change", "least_change_taken_as_resolved": "7%"}, "dielectric constant κ": {"bar": "missed, with an error in a change of 37% (45% among films), against a bar of 15% and 90% for predicting no change", "least_change_taken_as_resolved": "57%"}, "Tauc gap": {"bar": "missed, with an error in a change of 23%, against a bar of 9% and 39% for predicting no change", "least_change_taken_as_resolved": "26%"}, "mean bond length": {"bar": "missed, with an error in a change of 2.7% among films, against a bar of 2% and 22% for predicting no change", "least_change_taken_as_resolved": "4%"}, "mean coordination number": {"bar": "missed, with an error in a change of 13% (15% among films), against a bar of 10% and 69% for predicting no change", "least_change_taken_as_resolved": "17%"}}}, "atoms_in_the_cell": {"Al": 12, "Hf": 8, "O": 64, "Si": 10, "Zr": 5}, "density_g_per_cm3": 4.755, "youngs_modulus_gpa": 114.326, "mean_coordination": 5.0, "mean_bond_length_angstrom": 1.901, "formation_energy_ev_per_atom": -3.301, "static_dielectric_constant": 10.195, "refractive_index": 1.793, "tauc_gap_ev": 5.76, "bulk_modulus_gpa": 71.427, "shear_modulus_gpa": 46.352, "electronic_dielectric_constant": 3.147, "hse06_gap_between_levels_at_gamma_ev": 5.146, "failures": [], "structure_from_the_learned_potential": {"cubic_cell_side_angstrom": 10.712, "positions_angstrom": {"Al": [[3.349, 6.628, 0.609], [3.666, 2.606, 7.719], [5.338, 4.174, 10.302], [0.596, 2.642, 8.455], [10.356, 7.021, 4.52], [6.362, 0.521, 4.575], [0.899, 5.692, 9.082], [7.125, 0.468, 1.666], [2.952, 9.12, 0.408], [1.715, 4.142, 5.992], [4.876, 3.223, 5.044], [4.861, 5.099, 2.195]], "Hf": [[2.441, 6.973, 3.819], [10.516, 7.702, 1.282], [8.362, 5.909, 9.732], [7.797, 7.931, 5.504], [6.047, 7.497, 7.996], [9.088, 10.117, 3.591], [3.288, 10.355, 7.781], [7.902, 2.552, 9.689]], "O": [[6.317, 6.275, 2.536], [3.949, 8.27, 4.021], [5.45, 0.732, 1.519], [2.634, 5.829, 9.909], [3.307, 5.94, 2.287], [7.274, 9.443, 1.539], [1.032, 8.251, 4.981], [9.573, 7.102, 6.15], [2.14, 1.75, 8.109], [6.944, 4.511, 9.792], [10.479, 9.194, 9.876], [1.017, 2.999, 4.713], [9.998, 1.685, 9.216], [8.337, 1.311, 0.693], [4.996, 9.374, 8.402], [7.53, 0.666, 9.029], [5.174, 10.268, 5.613], [4.152, 3.927, 8.893], [7.259, 1.15, 6.113], [5.78, 2.361, 10.194], [3.244, 8.919, 6.443], [1.867, 7.785, 0.785], [7.289, 9.591, 4.496], [10.32, 1.285, 3.592], [3.299, 1.828, 0.475], [2.078, 5.023, 7.679], [6.847, 7.433, 9.837], [0.818, 1.196, 0.709], [4.977, 3.514, 1.407], [0.981, 9.769, 7.401], [0.567, 6.889, 2.927], [4.642, 1.155, 7.752], [9.064, 7.994, 3.751], [1.061, 7.352, 8.492], [10.051, 9.657, 1.772], [1.552, 0.256, 5.166], [7.463, 8.932, 7.291], [6.02, 3.473, 6.349], [8.553, 3.337, 5.369], [9.9, 5.553, 8.477], [0.092, 5.909, 0.111], [0.088, 3.836, 1.902], [5.665, 7.704, 5.911], [7.574, 6.172, 7.704], [5.259, 1.804, 4.21], [9.868, 9.97, 5.443], [4.441, 6.399, 8.047], [0.871, 3.825, 9.822], [7.671, 0.879, 3.271], [3.388, 3.296, 6.095], [8.147, 3.201, 7.781], [2.243, 5.571, 5.049], [0.199, 3.646, 7.019], [2.219, 1.646, 2.952], [8.61, 7.023, 0.802], [8.012, 4.283, 2.957], [9.098, 4.011, 10.625], [4.41, 8.164, 0.582], [10.215, 5.194, 4.706], [7.502, 5.928, 5.005], [5.386, 4.563, 3.892], [2.679, 10.265, 1.594], [4.929, 5.704, 0.409], [2.361, 9.556, 9.454]], "Si": [[3.387, 5.359, 8.544], [10.629, 4.275, 0.382], [1.146, 1.49, 4.15], [4.524, 8.788, 5.429], [0.706, 9.665, 5.745], [7.441, 2.75, 6.386], [6.94, 5.227, 3.688], [0.938, 8.86, 8.8], [2.24, 1.064, 1.454], [4.869, 1.998, 0.808]], "Zr": [[6.466, 10.65, 7.641], [9.778, 3.511, 3.641], [9.194, 5.089, 6.607], [6.502, 7.753, 1.051], [9.973, 0.317, 0.011]]}}, "structure_relaxed_by_dft": {"cubic_cell_side_angstrom": 10.705, "positions_angstrom": {"Al": [[3.353, 6.625, 0.606], [3.663, 2.599, 7.722], [5.337, 4.171, 10.286], [0.592, 2.633, 8.45], [10.346, 7.01, 4.505], [6.336, 0.517, 4.589], [0.904, 5.687, 9.078], [7.109, 0.49, 1.678], [2.97, 9.123, 0.395], [1.708, 4.138, 5.992], [4.86, 3.228, 5.042], [4.861, 5.095, 2.185]], "Hf": [[2.428, 6.97, 3.806], [10.518, 7.71, 1.258], [8.36, 5.912, 9.719], [7.805, 7.943, 5.514], [6.042, 7.495, 8.0], [9.068, 10.113, 3.575], [3.3, 10.346, 7.732], [7.907, 2.563, 9.699]], "O": [[6.316, 6.272, 2.534], [3.954, 8.261, 4.003], [5.431, 0.723, 1.507], [2.637, 5.818, 9.907], [3.306, 5.935, 2.281], [7.291, 9.46, 1.542], [1.027, 8.247, 4.962], [9.579, 7.097, 6.145], [2.136, 1.743, 8.096], [6.946, 4.509, 9.786], [10.486, 9.174, 9.874], [1.012, 2.991, 4.722], [9.982, 1.691, 9.215], [8.328, 1.338, 0.721], [4.996, 9.363, 8.397], [7.549, 0.645, 9.072], [5.148, 10.257, 5.644], [4.153, 3.923, 8.881], [7.244, 1.144, 6.121], [5.78, 2.357, 10.181], [3.237, 8.866, 6.442], [1.882, 7.789, 0.779], [7.262, 9.584, 4.49], [10.309, 1.269, 3.596], [3.283, 1.845, 0.465], [2.074, 5.014, 7.673], [6.845, 7.429, 9.834], [0.796, 1.198, 0.701], [4.979, 3.51, 1.403], [0.98, 9.752, 7.389], [0.56, 6.893, 2.909], [4.653, 1.159, 7.763], [9.053, 7.996, 3.751], [1.086, 7.341, 8.488], [10.044, 9.655, 1.767], [1.547, 0.249, 5.171], [7.462, 8.928, 7.304], [6.02, 3.481, 6.33], [8.552, 3.327, 5.365], [9.903, 5.561, 8.474], [0.106, 5.908, 0.116], [0.102, 3.824, 1.906], [5.676, 7.697, 5.91], [7.576, 6.172, 7.697], [5.227, 1.794, 4.222], [9.836, 9.949, 5.442], [4.437, 6.393, 8.033], [0.873, 3.822, 9.809], [7.648, 0.895, 3.287], [3.381, 3.295, 6.1], [8.133, 3.188, 7.783], [2.22, 5.569, 5.04], [0.194, 3.644, 7.016], [2.206, 1.648, 2.945], [8.612, 7.036, 0.792], [8.006, 4.277, 2.952], [9.101, 4.017, 10.616], [4.423, 8.161, 0.572], [10.201, 5.19, 4.695], [7.505, 5.935, 5.0], [5.384, 4.557, 3.884], [2.681, 10.266, 1.581], [4.936, 5.702, 0.404], [2.381, 9.553, 9.429]], "Si": [[3.384, 5.354, 8.535], [10.635, 4.269, 0.387], [1.144, 1.485, 4.153], [4.519, 8.766, 5.423], [0.689, 9.649, 5.741], [7.436, 2.747, 6.38], [6.934, 5.225, 3.689], [0.958, 8.852, 8.793], [2.221, 1.072, 1.441], [4.856, 1.998, 0.799]], "Zr": [[6.476, 10.651, 7.666], [9.767, 3.496, 3.64], [9.192, 5.089, 6.607], [6.513, 7.758, 1.059], [9.936, 0.31, 0.007]]}}, "run_times": ["melt and quench on the learned potential PET-MAD-S 1.6 (with VASP's single points, to correct its pressure), 6 runs (96 to 99 atoms): 6,028 to 8,224 s each on 4 vCPUs (AMD EPYC).", "r²SCAN+rVV10 relaxation in VASP, 6 runs (96 to 99 atoms): 416 to 603 s each on 16 vCPUs (AMD EPYC, Intel Xeon).", "r²SCAN response to a field in VASP, 4 runs (96 to 99 atoms): 1,099 to 1,766 s each on 16 vCPUs (AMD EPYC, Intel Xeon).", "r²SCAN+rVV10 force constants in VASP, 4 runs (96 to 99 atoms): 587 to 779 s each on 16 vCPUs (AMD EPYC).", "r²SCAN+rVV10 elastic constants in VASP, 4 runs (96 to 99 atoms): 638 to 2,287 s each on 16 vCPUs (AMD EPYC, Intel Xeon).", "HSE06 levels in VASP, 4 runs (96 to 99 atoms): 180 to 240 s each on 16 vCPUs (AMD EPYC, Intel Xeon).", "r²SCAN optical spectrum in VASP, 4 runs (96 to 99 atoms): 575 to 1,017 s each on 16 vCPUs (AMD EPYC).", "r²SCAN+rVV10 elastic constants in VASP, with no result, 2 runs: 1,057 to 1,132 s each on 16 vCPUs (AMD EPYC)."]}